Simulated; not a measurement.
{"property": "XPS core-level shifts at a defect", "host": "monoclinic HfO₂", "formula": "HfO2", "space_group": "P2_1/c", "defect": "F on a site of O next to Sr on a site of Hf", "symbol": "F_O–Sr_Hf(-1)", "charge": -1, "series": ["Core-level shifts of F in monoclinic HfO₂", "Core-level shifts of Sr in monoclinic HfO₂", "Core-level shifts of the host's atoms around a guest on a site of O next to Sr on a site of Hf in monoclinic HfO₂"], "method": "Every value is calculated by DFT, and not measured, in the plane-wave PAW program VASP 6.6.1. The cell has 144 sites, on a lattice from r²SCAN in our DFT code, with one mean-value k-point, a cutoff of 410 eV and the PAW files F, Hf_sv_GW, O and Sr_sv. The start is the lowest state of this charge in an earlier search of many sites, shapes and spins, in r²SCAN and HSE06. Its relaxation is in the meta-GGA r²SCAN, as a closed shell. That state's bonds, charges and core levels are used to choose at most three atoms, within 5.5 Å of the defect. On that structure, r²SCAN, the screened hybrid HSE06 and the GGA PBEsol give each one's binding energy as the difference of two total energies (ΔSCF), without and with a whole core hole. Its electron leaves the cell, the valence electrons relax, and the atoms and the other core electrons are held. The hole has no spin, and there is no spin–orbit coupling. Such an energy holds a constant of the PAW file, so only its shift is given, from a reference in the same supercell. Our own code aligns each cell with the perfect one by its far atoms' core levels, and takes out the potential of a charged defect's images, as Kumagai and Oba's point charges (Phys. Rev. B 89, 195205) in the crystal's calculated static permittivity. Bader charges are from critic2, with the smooth valence density summed in the whole density's basins, so they can differ from all-electron ones. The warm-ups start from neutral atoms' density, which in a charged cell draws a harmless warning from VASP's mixer (BRMIX).", "definitions": "A positive shift is to a higher binding energy. It's that between two peaks of one sample, with one Fermi level, in the limit of few defects. A defect that moves the Fermi level also moves all the peaks together, which isn't counted. A charged defect's own potential is counted, with no screening by free carriers or by a nearby defect of the other sign. The initial-state part is from the Kohn–Sham core level in the ground state, and the screening part is the rest, which is negative where the electrons screen the hole better than at the reference. The final state is the one that an SCF with a closed shell reached, and there are no satellites, widths or intensities. Few atoms lie beside a dilute defect, so a shift doesn't show that its peak could be seen. A small v is a vacancy.", "lab_check": "This method missed its lab check, whose mark was a mean miss of 25%. On 36 shifts of a host's atom with one or two known bonds changed, r²SCAN's mean miss was 0.63 eV, or 56% of the measured shifts' mean size (59% in HSE06 and 52% in PBEsol). Of the 34 that were measured at 0.3 eV or more, it gave 33 the right sign and 1 almost no shift, but it gave the smaller shift of Si–H in silicon the wrong sign. All are lines of O, C, Si, Ge or As, so no metal's line was checked, and none was measured at a lone defect in a bulk crystal. They are of the same bond at a surface, at an interface or in a film, where its strain, screening and charge differ. Our shift was too large in 13 of the 14 where our defect was charged (mostly O–H), and too small in 15 of the 22 where it was neutral. On 6 shifts between two forms of a guest, mostly in heavily doped or implanted samples, r²SCAN's mean miss was 2.55 eV (89%), with every sign right. Most of that miss is from two shifts in SiO₂ between forms of opposite charge, which it made about 2.5 times too large.", "known_error": "In our tests in r²SCAN, a cell about twice as large moved 35 shifts at 16 charged defects by a mean 0.02 eV (1.5% of their mean size) and at most 0.08, and 12 shifts at 6 neutral ones by a mean 0.04 eV (6%) and at most 0.15, at a deep defect in silicon. A cutoff of 600 eV with harder PAW files for the light elements moved 20 shifts by a mean 0.01 eV (0.7%). Like atoms' core levels in the perfect cells differ by up to 0.04 eV, and mostly by under 0.01, so a shift of under 0.1 eV means little. Searching 61 defects again, with three times the random moves, found a lower state at 7 of their 183 stable charges (4%).", "notes": ["In our tests on a few gas molecules, this PAW file for Hf, with its frozen core, made Hf 4f shifts from the HfO₂ molecule's line about 0.3 eV (19%) larger than all-electron ΔSCF's in PySCF."], "lines": [{"line": "F 1s", "atom": "F1", "which": "the defect's own F", "neighbours_in_r²SCAN": "2 Hf at 2.07 to 2.20 Å, 1 Sr at 2.30 Å and 3 O at 2.43 to 2.67 Å", "Bader_charge_in_r²SCAN_e": -0.79, "against": "the line of F_O(+1) in the same crystal", "shift_eV": {"r²SCAN": -0.74, "HSE06": -0.75, "PBEsol": -0.69}, "agreement_between_methods": "The three methods agree on the sign. They span 0.06 eV, or 8% of their mean size.", "parts_in_r²SCAN_eV": {"initial_state": -0.84, "screening": 0.1}, "alignment_and_images_included_in_r²SCAN_eV": -0.42, "reference_sites_in_r²SCAN": [{"neighbours": "3 Hf at 2.15 to 2.28 Å and 6 O at 2.48 to 2.77 Å", "Bader_charge_e": -0.79}]}, {"line": "Sr 3d", "atom": "Sr2", "which": "the defect's own Sr", "neighbours_in_r²SCAN": "6 O at 2.27 to 2.44 Å and 1 F at 2.30 Å", "Bader_charge_in_r²SCAN_e": 1.59, "against": "the line of Sr_Hf(-2) in the same crystal", "shift_eV": {"r²SCAN": 0.53, "HSE06": 0.55, "PBEsol": 0.51}, "agreement_between_methods": "The three methods agree on the sign. They span 0.04 eV, or 8% of their mean size.", "parts_in_r²SCAN_eV": {"initial_state": 0.48, "screening": 0.05}, "alignment_and_images_included_in_r²SCAN_eV": 0.19, "reference_sites_in_r²SCAN": [{"neighbours": "7 O at 2.27 to 2.46 Å", "Bader_charge_e": 1.57}]}, {"line": "Hf 4f", "atom": "Hf3", "which": "the Hf whose bonds the defect changes most, or one of several such, which is on or near a site of its own, 2.1 Å from the nearest part of the defect", "neighbours_in_r²SCAN": "6 O at 2.04 to 2.22 Å and 1 F at 2.07 Å", "Bader_charge_in_r²SCAN_e": 2.65, "against": "the line of Hf in the perfect crystal", "shift_eV": {"r²SCAN": 0.11, "HSE06": 0.12, "PBEsol": 0.1}, "agreement_between_methods": "The three methods don't settle the sign, as at least one is within 0.1 eV of zero. They span 0.02 eV, or 18% of their mean size.", "parts_in_r²SCAN_eV": {"initial_state": 0.08, "screening": 0.03}, "alignment_and_images_included_in_r²SCAN_eV": -0.22, "reference_sites_in_r²SCAN": [{"neighbours": "7 O at 2.04 to 2.25 Å", "Bader_charge_e": 2.65}]}], "structure_in_r²SCAN": {"shape": "One F lies on a 3-fold site of O, with 2 Hf at 2.07 to 2.20 Å, 1 Sr at 2.30 Å and 3 O at 2.43 to 2.67 Å. One Sr lies on a 7-fold site of Hf, with 6 O at 2.27 to 2.44 Å and 1 F at 2.30 Å. Those two atoms are 2.30 Å apart. The site of O that holds F is of kind 2 of 2, which has 3 Hf at 2.04 to 2.14 Å in the perfect crystal.", "largest_force_eV_per_Å": 0.03, "triplet_above_the_closed_shell_at_this_structure_and_k_point_eV": 4.71, "nearest_and_most_shifted_atoms": {"columns": "atom, x, y and z (Å from the defect's middle), Bader charge (e), and initial-state shift (eV; F 1s, Hf 4f, O 1s and Sr 3d) from its own site in the perfect crystal, or for one of the defect's own atoms from its reference", "rows": ["F1 0.628 0.899 -0.354 -0.79 -0.84", "Sr2 -0.627 -0.899 0.354 +1.59 +0.48", "Hf3 2.419 1.886 -0.053 +2.65 +0.08", "Hf4 -0.215 1.427 -2.317 +2.65 +0.03", "O5 1.395 -1.864 0.702 -1.29 -0.77", "O6 -1.408 -2.422 -1.204 -1.34 -0.61", "O7 -1.861 -2.483 1.647 -1.34 -0.50", "O8 0.214 -0.073 2.451 -1.29 -0.68", "O9 1.565 2.468 -1.951 -1.30 -0.18", "O10 -2.330 0.431 1.477 -1.35 -0.69", "O11 -1.777 0.363 -1.392 -1.35 -0.48", "O12 1.136 3.306 0.649 -1.30 -0.08", "O13 0.979 -0.126 -2.902 -1.31 -0.06", "O14 -1.231 2.931 -1.050 -1.36 -0.13", "O15 3.347 0.270 -1.252 -1.36 -0.07", "O16 2.955 0.380 1.358 -1.35 -0.10", "Hf17 1.859 -1.219 2.570 +2.63 -0.42", "O18 3.591 -2.345 1.608 -1.35 -0.50"]}, "references": {"F_O(+1)": "One F lies on a 3-fold site of O, with 3 Hf at 2.15 to 2.28 Å and 6 O at 2.48 to 2.77 Å. The site of O that holds F is of kind 2 of 2, which has 3 Hf at 2.04 to 2.14 Å in the perfect crystal.", "Sr_Hf(-2)": "One Sr lies on a 7-fold site of Hf, with 7 O at 2.27 to 2.46 Å."}, "primitive_cell_Å": ["5.1136 0.0000 -0.0068", "0.0000 5.1816 0.0000", "-0.8647 0.0000 5.2237"], "supercell_matrix": [[-1, 2, -1], [1, 2, 1], [2, -1, -1]], "nearest_image_Å": 12.4}, "run_times": ["r²SCAN relaxation in VASP, with core levels and a triplet's single point, 2 runs (144 atoms): 939 to 1,126 s each on 16 vCPUs (AMD EPYC).", "r²SCAN relaxation of the perfect cell in VASP, with core levels and Bader charges (144 atoms): 341 s on 16 vCPUs (AMD EPYC).", "r²SCAN relaxation in VASP, with core levels, a triplet's single point and Bader charges (144 atoms): 707 s on 16 vCPUs (AMD EPYC).", "r²SCAN single point in VASP, and its Bader charges in critic2, 4 runs (144 atoms): 274 to 326 s each on 16 vCPUs (AMD EPYC, Intel Xeon).", "r²SCAN single points without a core hole and with each, in VASP, from a semilocal warm-up, 5 runs (144 atoms): 500 to 1,796 s each on 16 vCPUs (AMD EPYC, Intel Xeon).", "HSE06 single point without a core hole, in VASP, from a semilocal warm-up, 4 runs (144 atoms): 1,096 to 2,143 s each on 16 vCPUs (AMD EPYC, Intel Xeon).", "HSE06 single point with a core hole, in VASP, from a semilocal warm-up, 8 runs (144 atoms): 1,108 to 1,822 s each on 16 vCPUs (AMD EPYC, Intel Xeon).", "PBEsol single points without a core hole and with each, in VASP, from a semilocal warm-up, 5 runs (144 atoms): 265 to 549 s each on 16 vCPUs (AMD EPYC, Intel Xeon).", "PBEsol single point without a core hole, in VASP, from a semilocal warm-up (144 atoms): 222 s on 16 vCPUs (AMD EPYC)."]}